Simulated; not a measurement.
{"formula": "Ba6Sb2PCl3", "space_group": "C2/m", "property": "relaxed structure and formation energy", "method": {"name": "r²SCAN+rVV10", "program": "dft"}, "notes": ["A learned potential took the relaxation's first steps, and DFT finished it. No distortion of lower symmetry was looked for, except any that an order of spins or orbitals brings, so the crystal may be unstable against one.", "The values with spin–orbit coupling rest on a further run, with no atom moved. All the others leave it out.", "The hull is built from a list of measured and predicted phases of these elements, in the same method. Most of those were relaxed by a learned potential and then loosely by DFT, which in a few left the potential's cell as it was.", "A label such as Ba1 counts that element's sites, in the structure's order.", "The formation energy is relative to bcc Ba, rhombohedral Sb, black P (measured enthalpies usually start from red P or else from white P, which lies higher) and Cl₂ molecules.", "Our list of phases has no other structure of this formula, so none was compared.", "Without spin–orbit coupling, a narrow gap in r²SCAN+rVV10 of a compound of Sb, Te, Hg or Tl can be too wide as well as too narrow."], "structure": {"cell": {"a": 8.433, "b": 14.608, "c": 7.88, "beta": 110.92}, "sites": [["Ba", "4i", 0.2377, 0, 0.7639], ["Ba", "8j", 0.2393, 0.1585, 0.2423], ["Sb", "4g", 0, 0.3325, 0], ["P", "2a", 0, 0, 0], ["Cl", "2d", 0, 0.5, 0.5], ["Cl", "4h", 0, 0.1643, 0.5]], "relaxed_in": "r²SCAN+rVV10", "before_relaxation": {"source": "a calculated one from the Alexandria database", "space_group": "C2/m", "cell": {"a": 8.46, "b": 14.704, "c": 8.216, "beta": 109.87}, "sites": [["Ba", "4i", 0.2403, 0, 0.7704], ["Ba", "8j", 0.2343, 0.1571, 0.2334], ["Sb", "4g", 0, 0.332, 0], ["P", "2a", 0, 0, 0], ["Cl", "2d", 0, 0.5, 0.5], ["Cl", "4h", 0, 0.1585, 0.5]]}}, "values": {"formation_energy_eV_per_atom": -1.943, "energy_above_hull_meV_per_atom": 59, "cohesive_energy_eV_per_atom": 4.15, "band_gap_eV": 1.06, "gap_is_direct": false, "least_direct_gap_eV": 1.13, "density_g_per_cm3": 4.41, "volume_Å3_per_atom": 37.78, "magnetic_order": "none", "formation_energy_with_spin_orbit_eV_per_atom": -1.944, "band_gap_with_spin_orbit_eV": 1.01, "least_direct_gap_with_spin_orbit_eV": 1.1, "dimensions_of_bonding": 3, "is_polar": false, "nearest_neighbours_Å": {"Ba–P": 3.18, "Ba–Cl": 3.34, "Ba–Sb": 3.38}, "neighbours": {"Ba1": "1 P at 3.18 Å, 3 Cl (2 at 3.34 and 1 at 3.54 Å) and 2 Sb at 3.38 Å [BaPCl₃, with angles of 90, 92 and 180°]", "Ba2": "1 P at 3.21 Å, 3 Cl (2 at 3.34 and 1 at 3.53 Å) and 2 Sb at 3.38 and 3.39 Å [BaPCl₃, with angles of 90, 91, 93 and 179°]", "Sb": "6 Ba (4 at 3.38 and 2 at 3.39 Å) [octahedron, angles 82 to 95°]", "P": "6 Ba (2 at 3.18 and 4 at 3.21 Å) [PBa₆ octahedron]", "Cl1": "6 Ba (4 at 3.34 and 2 at 3.54 Å) [ClBa₆ octahedron, angles 87 to 93°]", "Cl2": "6 Ba (4 at 3.34 and 2 at 3.53 Å) [ClBa₆ octahedron, angles 86 to 93°]"}, "lowest_mixture_of_other_formulas": [{"formula": "Ba5Sb3Cl", "space_group": "P6_3/mcm", "share_of_atoms": 0.5, "formation_energy_eV_per_atom": -1.661, "structure_is_by_analogy": true}, {"formula": "Ba2PCl", "space_group": "R-3m", "share_of_atoms": 0.333, "formation_energy_eV_per_atom": -1.997, "structure_is_from": "the Materials Project"}, {"formula": "BaCl2", "space_group": "Pnma", "share_of_atoms": 0.167, "formation_energy_eV_per_atom": -3.03, "structure_is_from": "the Materials Project"}], "energy_above_that_mixture_meV_per_atom": 59}, "notes_on_the_results": {"notes": ["Through its 1 P and 3 Cl, each Ba shares edges with 5 Ba, and corners with 10 Ba (Ba–P/Cl–Ba 87 to 180°). That count leaves out Sb.", "No moments survive from a start with parallel spins.", "The band gap is indirect, from a point near k = (0.68, 0, −0.34) to the zone-boundary point k = (0.5, 0.5, −0.5). The least direct gap lies at the zone-boundary point k = (0, 1, 0). Here k is in the reciprocal axes of the conventional cell."], "on_the_method": {"known_error": "On compounds with a large volume per atom in our tests, it missed measured formation enthalpies by 0.06 eV per atom and volumes by 1.7% on average. Its competing phases and elements may have used any of our builds. Put on one zero, their energies agreed within 0.13 meV per atom in nine of ten, but about one magnetic run in fifty ended in another state."}}, "run_times": {"relaxation_and_ground_state": ["The learned potential PET-MAD, first guess at the structure, which DFT may not use (12 atoms): 9 s on 4 vCPUs (AMD EPYC).", "r²SCAN+rVV10 single point, 2 runs (12 atoms): 13 s (20 k-points) and 33 s (3×3×3 k-mesh, spin-polarised) on 4 vCPUs (Intel Xeon).", "r²SCAN+rVV10 relaxation, 2 runs (12 atoms): 15 s (3×3×3 k-mesh, 7 steps) and 17 s (96 k-points, 2 steps) on 16 vCPUs (Intel Xeon).", "r²SCAN+rVV10 single point with band energies, 3 runs (12 atoms, 3×3×3 k-mesh): from 12 s (bands at 49 k-points) to 23 s (bands at 68 k-points) on 16 vCPUs (Intel Xeon), summing to 53 s.", "r²SCAN+rVV10+SOC single point with band energies (12 atoms, 20 k-points, bands at 12 k-points): 16 s on 16 vCPUs (Intel Xeon).", "Together these used 31 vCPU-minutes."]}}